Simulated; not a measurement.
{"material": "amorphous Si₆₂Al₃₈ oxynitride with 43% N", "family": "silicate glasses and oxynitrides", "design": {"base": "Al", "second": "Si", "second_percent": 62, "third": null, "third_percent": 0, "fourth": null, "fourth_percent": 0, "nitrogen": 43}, "nominal_atomic_percent": {"Al": 15.26, "N": 25.73, "O": 34.11, "Si": 24.9}, "method": "The learned potential PET-MAD-S 1.6 cooled 6 melts of about 97 atoms (starting temperature 4000 to 4300 K) at 87 to 94 K/ps, with its pressure corrected to DFT's, to 45% of their starting temperature, and then to 300 K in a few ps. r²SCAN+rVV10 then relaxed each glass's atoms and volume at 0 K. Springs kept the hot anions from pairing. So fast a quench leaves more disorder than a real glass has, and the composition may really crystallise or unmix. VASP then calculated the cells in r²SCAN+rVV10 at one k-point, without spin. A cell counts as relaxed if no force is over 0.15 eV/Å. A learned potential proposes how the ions follow a strain or a field, and directions in which it slides are pinned. That can leave one cell's modulus a fifth too high. The moduli are Voigt's averages, an upper bound. Neighbours are counted within 1.32 times the cation's usual distance to its three nearest anions, and their means are over the cations. The mean bond length averages each kind of bond's median. The formation energy is from the elements' crystals and molecules, whose runs had their own cutoff and k-meshes, with no correction. The electrons' responses are plain r²SCAN's. The spectrum is of independent electrons on a finer mesh, with the empty bands raised by HSE06's shift. Tauc's line is fitted where α is 30,000 to 200,000 per cm, and no gap is given where it ends well below the cells' lowest transitions. The index is at 633 nm, from ε∞ in a finite field, with that spectrum's dispersion.", "check_against_measurements": {"summary": "Against measurements on dense films and bulk glasses of oxides and oxynitrides, this method's mean error, and its root-mean-square error in a change, were: density 1% low and 5% (45 cases); Young's modulus 18% low and 21% (29 cases); index 1% high and 3% (34 cases); dielectric constant κ 3% low and 37% (76 cases); Tauc gap 13% low and 23% (31 cases, and 1 with no value). Over amorphous materials of all sorts, they were 1% high and 2% for 50 bond lengths, and 1% high and 13% for 53 coordination numbers. No formation energy or thermal conductivity was compared.", "properties": {"density": {"bar": "met", "least_change_taken_as_resolved": "12%"}, "Young's modulus": {"bar": "missed, with an error in a change of 21% (23% among films), against a bar of 11% and 64% for predicting no change", "least_change_taken_as_resolved": "26%"}, "refractive index": {"bar": "missed, with an error in a change of 4.1% among films, against a bar of 3.5% and 19% for predicting no change", "least_change_taken_as_resolved": "7%"}, "dielectric constant κ": {"bar": "missed, with an error in a change of 37% (45% among films), against a bar of 15% and 90% for predicting no change", "least_change_taken_as_resolved": "45%"}, "Tauc gap": {"bar": "missed, with an error in a change of 23%, against a bar of 9% and 39% for predicting no change", "least_change_taken_as_resolved": "26%"}, "mean bond length": {"bar": "missed, with an error in a change of 2.7% among films, against a bar of 2% and 22% for predicting no change", "least_change_taken_as_resolved": "4%"}, "mean coordination number": {"bar": "missed, with an error in a change of 13% (15% among films), against a bar of 10% and 69% for predicting no change", "least_change_taken_as_resolved": "17%"}}}, "density_g_per_cm3": {"mean": 2.924, "standard_error": 0.034, "cells": 6}, "youngs_modulus_gpa": {"mean": 171.55, "standard_error": 5.81, "cells": 6}, "refractive_index": {"mean": 1.789, "standard_error": 0.005, "cells": 4}, "static_dielectric_constant": {"mean": 7.872, "standard_error": 0.369, "cells": 4}, "tauc_gap_ev": {"mean": 5.382, "standard_error": 0.081, "cells": 4}, "mean_coordination": {"mean": 4.12, "standard_error": 0.036, "cells": 6}, "mean_bond_length_angstrom": {"mean": 1.744, "standard_error": 0.004, "cells": 6}, "formation_energy_ev_per_atom": {"mean": -2.172, "standard_error": 0.004, "cells": 6}, "reuss_lower_bound_on_youngs_modulus_gpa": 161.406, "neighbours": {"Al": {"N": {"number": 1.831, "median_distance_angstrom": 1.869}, "O": {"number": 2.461, "median_distance_angstrom": 1.815}}, "N": {"Al": {"number": 1.094, "median_distance_angstrom": 1.869}, "Si": {"number": 2.107, "median_distance_angstrom": 1.718}}, "O": {"Al": {"number": 1.106, "median_distance_angstrom": 1.815}, "Si": {"number": 1.333, "median_distance_angstrom": 1.641}}, "Si": {"N": {"number": 2.181, "median_distance_angstrom": 1.718}, "O": {"number": 1.833, "median_distance_angstrom": 1.641}}}, "spectrum": {"note": "Near and below the gap it includes the defect states that so fast a quench leaves.", "photon_energy_ev": [4.4, 4.9, 5.4, 5.9, 6.4, 6.9, 7.4, 7.9, 8.4], "epsilon_2": [0.0, 0.01, 0.045, 0.139, 0.298, 0.551, 0.985, 1.494, 2.004]}, "notes_on_the_results": {"remarks": ["HSE06's highest filled and lowest empty levels at Γ, which may be a defect's, lie 4.85, 4.81, 4.71, 4.67 eV apart in the cells. It puts the six levels on each side of the gap 0.95 eV further apart, on average, than r²SCAN does.", "Tauc's line is fitted to the cells' mean r²SCAN spectrum of independent electrons, raised by that much, where α is 30,000 to 200,000 cm⁻¹. α first reaches 10,000 cm⁻¹ at 5.55 eV and 100,000 cm⁻¹ at 7.00 eV.", "The cells' own indices are 1.776, 1.794, 1.800, 1.788, and those cells' mean density is 2.923 g/cm³."]}, "run_times": ["melt and quench on the learned potential PET-MAD-S 1.6 (with VASP's single points, to correct its pressure), 6 runs (95 to 97 atoms): 6,098 to 6,372 s each on 4 vCPUs (AMD EPYC).", "r²SCAN+rVV10 relaxation in VASP, 6 runs (95 to 97 atoms): 153 to 319 s each on 16 vCPUs (AMD EPYC, Intel Xeon).", "r²SCAN response to a field in VASP, 4 runs (97 atoms): 592 to 985 s each on 16 vCPUs (AMD EPYC).", "r²SCAN+rVV10 force constants in VASP, 4 runs (97 atoms): 387 to 951 s each on 16 vCPUs (AMD EPYC, Intel Xeon).", "r²SCAN+rVV10 elastic constants in VASP, 6 runs (95 to 97 atoms): 512 to 832 s each on 16 vCPUs (AMD EPYC, Intel Xeon).", "HSE06 levels in VASP, 4 runs (97 atoms): 96 to 116 s each on 16 vCPUs (AMD EPYC, Intel Xeon).", "r²SCAN optical spectrum in VASP, 4 runs (97 atoms): 334 to 482 s each on 16 vCPUs (AMD EPYC, Intel Xeon)."]}